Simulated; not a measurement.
{"formula": "YCrSb3", "space_group": "Pbcm", "property": "orbital make-up of the electronic states", "method": {"name": "r²SCAN, with Löwdin's projections of the states", "program": "our DFT code", "known_error": "In our tests on 61 crystals, our DFT code and VASP agreed within 0.05 eV on a centre and 1 point on a share nine times in ten, but another choice of orbitals often changes a share by 10 to 60% of itself, and typically moves a centre by 0.1 eV, or by 0.3 for an early metal's d and 0.7 for a metal's p."}, "notes": ["Our DFT code projects the states on free atoms' orbitals, made orthogonal by Löwdin's method, and our own script averages over energy, so counts and shares are approximate.", "A shell's centre is the mean energy of the middle 80% of its filled states, over all its element's atoms, and its marks are the means around their 10% and 90% points. Its count includes its share of the bonds, so a formally empty shell has one too.", "Energies are from the Fermi level, and states are counted down to −17 eV. A shell may have gaps between its marks, so its centre is a mean and needn't be a level. Weight in a distant band can pull a mark far out, and the centre too.", "Densities of states are of both spins, and are converged to about 5%, except beside narrow peaks and in dips. Those at the Fermi level are averaged over about 0.1 eV, so beside a steep edge they take in its tail.", "The rest of the states lies in shells that aren't named, such as most elements' outer s, or in no orbital, as between the atoms. Most metals' empty p shells aren't projected on, so their neighbours' counts and shares take in part of that weight.", "The d shell of Y is wide enough to take in part of the neighbours' states, so its weight in the filled states and at the Fermi level can be too high.", "These states are calculated without spin–orbit coupling, which would split Sb 5p.", "The remaining notes are on the crystal's structure and ground state.", "r²SCAN puts the magnetic metals Cr, Fe and Co too low in energy beside many of their compounds, so one that has been made can seem unstable, most of all where that element is among its competing phases.", "r²SCAN can give a metal moments that are too large, or that the real one lacks, and can choose the wrong order."], "caution": "The crystal's structure or ground state is in some doubt; see the notes after the results.", "structure": {"cell": {"a": 12.897, "b": 6.222, "c": 6.071}, "sites": [["Y", "4d", 0.1873, 0.0081, 0.25], ["Cr", "4c", 0.596, 0.25, 0], ["Sb", "4c", 0.9974, 0.25, 0], ["Sb", "4d", 0.27, 0.4976, 0.25], ["Sb", "4d", 0.4328, 0.11, 0.25]], "relaxed_in": "r²SCAN", "starting_structure": "a guess, made by putting other elements into another crystal's structure, and relaxing or resizing it with learned potentials"}, "values": {"filled_shells": {"Y 4d": {"electrons_per_atom": 2.2, "centre_eV": -2.89, "lower_mark_eV": null, "upper_mark_eV": -0.7}, "Cr 3d": {"electrons_per_atom": 5.1, "centre_eV": -2.19, "lower_mark_eV": -4.4, "upper_mark_eV": -0.8}, "Sb 5s": {"electrons_per_atom": 1.6, "centre_eV": -9.6, "lower_mark_eV": -11.4, "upper_mark_eV": -5.4}, "Sb 5p": {"electrons_per_atom": 3.5, "centre_eV": -3.11, "lower_mark_eV": -6.1, "upper_mark_eV": -1.0}}, "states_at_the_fermi_level_per_eV_per_atom": 0.39, "mean_states_per_eV_per_atom_in_ranges_from_the_fermi_level": {"−1.5 to 0 eV": 0.53, "−0.3 to 0 eV": 0.34, "0 to 0.3 eV": 0.44, "0 to 1.5 eV": 0.5}, "shares_at_the_fermi_level_percent": {"Sb 5p": 44, "Cr 3d": 27, "Y 4d": 19, "Sb 5s": 6, "the rest": 4}, "states_at_the_fermi_level_per_eV_per_atom_of_its_element": {"Y 4d": 0.37, "Cr 3d": 0.53, "Sb 5s": 0.04, "Sb 5p": 0.29}}, "ground_state": {"method": "r²SCAN", "program": "our DFT code", "energy_above_hull_meV_per_atom": 72, "magnetic_order": "antiferromagnetic"}, "notes_on_the_results": {"notes": ["Part of Y 4d lies far down, among the s bands, which pull its lower mark down to −8.5 eV, so that isn't given as a value.", "Within 1.5 eV of the Fermi level the density of states, per eV and atom and averaged over about 0.1 eV, is highest (0.87) at −1.45 eV. Within 1.5 eV of the Fermi level it is lowest (0.32) at −0.15 eV.", "The remaining notes are on the crystal's structure and ground state.", "In its magnetic order, a distortion shifts atoms by up to 0.08 Å, which is averaged out in the structure that is given."]}, "run_times": {"this_property": ["Our DFT code, r²SCAN single point with density of states (40 atoms, 96 k-points, 396-point k-mesh for the density of states, spin-polarised): 25 min on 16 vCPUs (Intel Xeon)."]}}